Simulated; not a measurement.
{"formula": "YAlIrO6", "space_group": "P-31c", "property": "dielectric response", "method": {"name": "r²SCAN finite displacements for the vibrations and the Born charges, by forces and Berry phases, and HSE06 perturbation theory for the electronic permittivity, at 0 K, in its magnetic order and averaged over that order's domains", "program": "dft", "known_error": "In our tests of this method on magnetic insulators in which HSE06 gave a value, most of them with a U, the electronic permittivity was typically 5% from the measured one (12 crystals, whose mean errors reached 10%), and the static one typically 7% (15, many measured at room temperature, whose mean errors reached 21%), but no tested crystal had a moment on a 4d or 5d metal."}, "notes": ["Perturbation theory here doesn't take r²SCAN with spin, so the electronic permittivity is HSE06's, on the same structure.", "The indices and the reflectance, at normal incidence, hold well below the gap and above the vibrations, and the polarisability is by Clausius and Mossotti's relation. A single permittivity is a mean over directions, and the single index and the reflectance follow from the mean electronic permittivity. The principal indices are listed lowest first, and the birefringence is their spread.", "Tensors have x along a and y in the plane of a and b, and a Born tensor is that of the atom at its site's listed position, with a row for each direction of the field.", "The listed frequencies are harmonic, at Γ and transverse, with each degenerate set given once. Stability away from Γ wasn't calculated.", "The values leave out spin–orbit coupling.", "The remaining notes are on the crystal's structure and ground state.", "The magnetic orders were compared without spin–orbit coupling, which is strong on Ir, and can change which is lowest.", "r²SCAN can choose the wrong magnetic order, or give one to a crystal that really has none."], "caution": "Some of these results are doubtful; see the notes after them.", "structure": {"cell": {"a": 5.009, "c": 9.732}, "sites": [["Y", "2b", 0, 0, 0], ["Al", "2c", "1/3", "2/3", 0.25], ["Ir", "2d", "2/3", "1/3", 0.25], ["O", "12i", 0.0043, 0.3643, 0.143]], "relaxed_in": "r²SCAN", "starting_structure": "a calculated one from the Alexandria database"}, "values": {"static_permittivity": 18.5, "electronic_permittivity": 5.65, "ionic_permittivity": 12.8, "refractive_index": 2.38, "principal_refractive_indices": [2.223, 2.451, 2.451], "birefringence": 0.229, "reflectance_below_the_gap": 0.166, "electronic_polarisability_Å3_per_formula_unit": 15.3, "static_permittivity_tensor": [[19.4, 0, 0], [0, 19.4, 0], [0, 0, 16.6]], "electronic_permittivity_tensor": [[6.01, 0, 0], [0, 6.01, 0], [0, 0, 4.94]], "born_charges_e": [{"site": "Y", "mean": 4.67, "tensor": [[3.99, -1.29, 0], [1.29, 3.99, 0], [0, 0, 6.03]]}, {"site": "Al", "mean": 3.11, "tensor": [[4.28, 0, 0], [0, 4.28, 0], [0, 0, 0.75]]}, {"site": "Ir", "mean": 5.93, "tensor": [[6.46, 0, 0], [0, 6.46, 0], [0, 0, 4.86]]}, {"site": "O", "mean": -2.28, "tensor": [[-3.19, -0.03, 1.14], [-0.53, -1.72, -0.03], [1.1, -0.5, -1.94]]}], "infrared_active_frequencies_cm-1": [134, 162, 171, 208, 237, 307, 320, 395, 448, 511, 522, 596, 632, 638], "permittivity_that_each_adds": [1.08, 2.76, 2.38, 0.37, 0.0, 0.43, 1.31, 0.05, 0.88, 2.53, 0.15, 0.14, 0.56, 0.17], "other_optical_frequencies_cm-1": [94, 121, 231, 235, 271, 338, 341, 343, 376, 401, 460, 524, 532, 609, 610, 615, 659, 736, 754, 756], "highest_polar_longitudinal_frequency_cm-1": 758}, "ground_state": {"method": "r²SCAN", "program": "dft", "energy_above_hull_meV_per_atom": 18, "magnetic_order": "antiferromagnetic", "kind_of_order_is_decided_in_this_method": false}, "notes_on_the_results": {"notes": ["Of the 12.8 that the ions add to the mean permittivity, 2.76 comes from the vibration at 162 cm⁻¹ (kinetic energy 76% Y and 14% Ir), 2.53 from that at 511 cm⁻¹ (82% O and 12% Al) and 2.38 from that at 171 cm⁻¹ (64% Y and 29% O). The lowest vibration that adds 0.1 or more is at 134 cm⁻¹ (96% Y), and adds 1.08. The polar vibrations' mean frequency, weighted by what each adds and taken over inverse squares, is 210 cm⁻¹.", "The lowest optical vibration's kinetic energy is 65% Ir and 28% O, and the highest one's 84% O.", "Where the gap without exact exchange is narrow or closed, as it is here, HSE06's electronic permittivity can be far off.", "The structure's symmetry forbids piezoelectricity.", "For comparison, the crystal was relaxed again and calculated wholly in PBEsol, with a U of 2.5 eV on Ir. Its volume there is 0.6% smaller. Its gap on the k-mesh is then 0.39 eV. That gives a mean electronic permittivity of 9.94 and a static one of 22.6, with the lowest vibration at 93 cm⁻¹. That relaxation, and any run in PBEsol with phonons or Berry phases, count in this record's times, but not in its values.", "The remaining notes are on the crystal's structure and ground state.", "The magnetic order is undecided, since the states that were compared may fill their orbitals differently.", "Without a U, the gap in r²SCAN of a compound with moments on an open d shell can be several times too narrow."]}, "run_times": {"this_property": ["r²SCAN finite-difference Γ-point phonons with their ground state (36 atoms, 90 k-points, spin-polarised): 35 min on 16 vCPUs (AMD EPYC).", "r²SCAN single point with Berry-phase polarisation, 28 runs (36 atoms, 160 k-points, spin-polarised): 42 s to 2.2 min each on 16 vCPUs (AMD EPYC), summing to 49 min.", "HSE06 single point (36 atoms, 24 k-points, spin-polarised): 91 s on 16 vCPUs (AMD EPYC).", "HSE06 DFPT permittivity and Born charges with their ground state (36 atoms, 24 k-points, further k-points of its own for the field's response, spin-polarised): 16 min on 32 vCPUs (AMD EPYC).", "PBEsol+U single point, 6 runs (36 atoms, 24 k-points, spin-polarised): 26 to 49 s each on 4 vCPUs (AMD EPYC), summing to 4.1 min.", "PBEsol+U single point, 2 runs (36 atoms, spin-polarised): 14 s (90 k-points) and 41 s (128 k-points) on 16 vCPUs (AMD EPYC).", "PBEsol+U search for the lowest filling of the orbitals (36 atoms, 12 k-points, spin-polarised, light settings): 13 s on 4 vCPUs (AMD EPYC).", "PBEsol+U relaxation (36 atoms, 54 k-points, spin-polarised, 5 steps): 36 s on 16 vCPUs (AMD EPYC).", "PBEsol+U single point with band energies, 3 runs (36 atoms, 90 k-points, spin-polarised): from 17 s (bands at 10 k-points) to 60 s (bands at 121 k-points) on 16 vCPUs (AMD EPYC), summing to 1.9 min.", "PBEsol+U DFPT Γ-point phonons, permittivity and Born charges with their ground state (36 atoms, 90 k-points, further k-points of its own for the field's response, spin-polarised): 16 min on 16 vCPUs (AMD EPYC).", "Together these used 37 vCPU-hours."]}}